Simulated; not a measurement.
{"formula": "MgBe2S3", "space_group": "Cc", "property": "surface energy and band edges", "of": {"face": "(1 0 1)", "terminations": ["S, with MgBe2S at 0.16 Å beneath it as cut", "S, with MgBe2S at 0.16 Å beneath it as cut"]}, "method": {"name": "r²SCAN on a slab", "program": "dft"}, "notes": ["The cut breaks 7.2 Be–S (2.10 to 2.18 Å) and 3.6 Mg–S (2.40 to 2.42 Å) bonds per nm², for the two new faces together.", "The slab's two sides end in the same planes, but their atoms may lie differently, so its energy and stress are their means, and any pair of numbers has one for each.", "The slab is bare and stoichiometric. A learned potential (PET-OMat) chose its cut.", "The remaining notes are on the crystal's structure and ground state.", "The gap in r²SCAN is typically 20 to 30% too narrow, by our tests."], "caution": "Some of these results are doubtful; see the notes after them.", "values": {"mean_surface_energy_J_per_m2": null, "ionisation_energy_eV": null, "electron_affinity_eV": null}, "structure": {"cell": {"a": 6.264, "b": 10.977, "c": 6.203, "beta": 108.31}, "sites": [["Mg", "4a", 0, 0.0883, 0], ["Be", "4a", 0.0028, 0.4168, 0.994], ["Be", "4a", 0.4956, 0.243, 0.9931], ["S", "4a", 0.3538, 0.3978, 0.0944], ["S", "4a", 0.3583, 0.2302, 0.627], ["S", "4a", 0.4072, 0.0803, 0.1303]], "relaxed_in": "r²SCAN", "starting_structure": "a calculated one from the Alexandria database", "slab": {"atoms": 108, "thickness_A": 16.4, "surface_cell": {"a": 10.11, "b": 10.98, "gamma": 90.0}}}, "ground_state": {"method": "r²SCAN", "program": "dft", "energy_above_hull_meV_per_atom": 66, "magnetic_order": "none"}, "notes_on_the_results": {"notes": ["As cut, the slab has an electric field inside, from a polar cut or from charge that passes between its sides, and it wasn't relaxed. Another termination of this face needn't have one. Such a field tilts a slab's levels, and makes its energy depend on its thickness. So its figures are unreliable, and none is given as a value."], "on_the_method": {"known_error": "None applies, since it gives no value."}}, "run_times": {"this_property": ["The learned potential PET-OMat, first guess at the structure, which DFT may not use (12 atoms): 12 s on 4 vCPUs (AMD EPYC).", "The learned potential PET-OMat, screening and relaxations of candidate slabs, 4 runs (at most 128 atoms): from 49 s (1 face) to 6.5 min (14 faces) on 16 vCPUs (AMD EPYC), summing to 10 min.", "r²SCAN relaxation in a fixed cell, 4 runs (cell with vacuum): from 9 s (24 atoms, 9 k-points, 4 steps) to 34 s (108 atoms, 3 k-points, 4 steps) on 16 vCPUs (AMD EPYC), summing to 82 s.", "r²SCAN single point, 6 runs: from 9 s (12 atoms, 56 k-points) to 26 s (24 atoms, 45 k-points) on 4 vCPUs (AMD EPYC), summing to 1.7 min.", "r²SCAN single point, 9 runs: from 12 s (72 atoms, 2 k-points, cell with vacuum) to 2.0 min (72 atoms, 42 k-points, cell with vacuum) on 16 vCPUs (AMD EPYC), summing to 6.2 min.", "r²SCAN single point with band energies, 2 runs (cell with vacuum): 27 s (36 atoms, 16 k-points, bands at 20 k-points) and 2.5 min (108 atoms, 8 k-points, bands at 17 k-points) on 16 vCPUs (AMD EPYC).", "r²SCAN single point with band energies, 2 runs (12 atoms, bands at 1 k-point): 6 s (36 k-points) and 7 s (3×3×3 k-mesh) on 4 vCPUs (AMD EPYC).", "HSE06 single point with band energies (12 atoms, 3×3×3 k-mesh, bands at 2 k-points): 9 s on 16 vCPUs (AMD EPYC).", "HSE06 single point, 2 runs (cell with vacuum): 16 s (24 atoms, 4 k-points) and 54 s (72 atoms, 2 k-points) on 16 vCPUs (AMD EPYC).", "Together these used 5.9 vCPU-hours.", "These runs were for 4 cuts of its faces together."]}}